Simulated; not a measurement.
{"material": "amorphous Si₇₈N₁₆C₆ at 2.216 g/cm³", "family": "covalent amorphous films", "design": {"base": "Si", "second": "C", "second_percent": 6, "third": "N", "third_percent": 16, "fourth": null, "fourth_percent": 0, "packing": 89}, "nominal_atomic_percent": {"C": 6.0, "N": 16.0, "Si": 78.0}, "method": "One cell of this glass, which learned potentials quenched from the melt and DFT then relaxed. One cell's values scatter about the glass's. Springs hindered gas molecules from forming while it was hot, and where there is Si they also hinder any O from bonding to C or H. The density is an input. So fast a quench leaves far more dangling bonds than a real film has, and the composition may really crystallise or unmix. VASP then calculated the cells in r²SCAN+rVV10 at one k-point, without spin. A cell counts as relaxed if no force is over 0.15 eV/Å. A learned potential proposes how the ions follow a strain or a field, and directions in which it slides are pinned. That can leave one cell's modulus a fifth too high. The moduli are Voigt's averages, an upper bound. Neighbours are counted within 0.4 Å of the sum of their covalent radii but not across four-membered rings, and their means are over the atoms other than hydrogen. The mean bond length averages each kind of bond's median, and leaves out bonds to hydrogen. The formation energy is from the elements' crystals and molecules, whose runs had their own cutoff and k-meshes, with no correction. The electrons' responses are plain r²SCAN's. The spectrum is of independent electrons on a finer mesh, with the empty bands raised by HSE06's shift. The index is at 633 nm, from ε∞ in a finite field, with that spectrum's dispersion. A defect's absorption can pull a cell's index below √ε∞.", "check_against_measurements": {"summary": "Against measurements on deposited films, at their measured densities, this method's mean error, and its root-mean-square error in a change, were: Young's modulus 15% high and 31% (9 cases, and 4 with no value); index 31% high and 76% (10 cases, and 7 with no value); dielectric constant κ 4% low and 23% (13 cases, and 1 with no value). Over amorphous materials of all sorts, they were 1% high and 2% for 50 bond lengths, and 1% high and 13% for 53 coordination numbers. The index did no better than predicting no change. No formation energy or thermal conductivity was compared.", "properties": {"Young's modulus": {"bar": "missed, with an error in a change of 31%, against a bar of 22% and 143% for predicting no change", "least_change_taken_as_resolved": "37%"}, "dielectric constant κ": {"bar": "missed, with an error in a change of 23%, against a bar of 15% and 40% for predicting no change", "least_change_taken_as_resolved": "27%"}, "mean bond length": {"bar": "missed, with an error in a change of 2.7% among films, against a bar of 2% and 22% for predicting no change", "least_change_taken_as_resolved": "4%"}, "mean coordination number": {"bar": "missed, with an error in a change of 13% (15% among films), against a bar of 10% and 69% for predicting no change", "least_change_taken_as_resolved": "17%"}}, "failed": {"refractive index": "an error in a change of 76%, against a bar of 3.5% and 18% for predicting no change"}}, "atoms_in_the_cell": {"C": 6, "N": 16, "Si": 78}, "density_g_per_cm3": 2.216, "youngs_modulus_gpa": 109.644, "mean_coordination": 3.72, "mean_bond_length_angstrom": 2.186, "formation_energy_ev_per_atom": 0.023, "pressure_gpa": -5.625, "bulk_modulus_gpa": 55.511, "shear_modulus_gpa": 46.824, "hse06_gap_between_levels_at_gamma_ev": 0.126, "failures": ["It gave no response to a field. Its gap in r²SCAN is under 0.25 eV, which is too narrow for a finite field."], "structure_from_the_learned_potential": {"cubic_cell_side_angstrom": 12.306, "positions_angstrom": {"C": [[6.205, 0.521, 4.847], [4.931, 4.984, 6.785], [6.126, 1.128, 1.795], [5.92, 10.362, 2.838], [7.177, 8.013, 4.689], [8.268, 10.704, 4.801]], "N": [[6.486, 8.03, 7.668], [3.451, 7.597, 8.254], [5.63, 10.197, 5.89], [7.579, 10.636, 7.762], [4.278, 7.415, 5.383], [5.431, 8.048, 10.418], [7.94, 5.967, 6.661], [9.233, 8.605, 6.701], [9.222, 0.82, 5.933], [2.848, 12.045, 9.203], [4.835, 10.082, 8.609], [3.73, 12.274, 3.461], [7.669, 3.52, 2.763], [8.734, 0.908, 3.234], [2.802, 9.318, 10.441], [9.155, 2.019, 0.741]], "Si": [[6.587, 7.244, 9.31], [11.974, 11.648, 8.356], [8.694, 7.977, 10.044], [4.278, 9.368, 2.66], [3.11, 0.118, 5.151], [4.878, 2.582, 2.267], [6.693, 10.253, 1.028], [5.137, 11.896, 6.138], [3.313, 8.693, 4.686], [2.386, 11.052, 10.632], [8.047, 6.899, 12.008], [10.609, 11.379, 12.013], [10.917, 8.114, 7.022], [10.535, 5.884, 4.18], [6.048, 8.127, 12.131], [12.204, 7.074, 5.286], [4.542, 11.811, 8.643], [3.046, 5.918, 1.006], [1.949, 10.4, 5.58], [9.545, 9.967, 3.616], [5.668, 4.72, 10.172], [6.508, 5.225, 5.827], [2.944, 2.391, 0.683], [6.233, 0.439, 10.1], [10.11, 2.293, 9.737], [8.851, 10.312, 6.575], [2.861, 11.277, 2.274], [1.112, 4.141, 10.683], [12.139, 6.175, 10.735], [7.935, 1.919, 2.054], [4.914, 7.136, 1.815], [6.689, 9.812, 4.498], [10.482, 6.769, 8.977], [0.975, 10.427, 3.409], [0.435, 2.839, 0.401], [8.074, 0.228, 4.743], [7.323, 4.643, 11.915], [6.125, 2.707, 8.92], [1.673, 7.686, 8.281], [8.839, 7.633, 3.758], [5.5, 12.216, 3.187], [4.632, 3.175, 6.883], [9.265, 5.209, 7.537], [0.457, 9.63, 7.321], [3.81, 6.468, 6.803], [0.207, 2.717, 9.074], [10.39, 0.525, 2.946], [10.735, 4.145, 5.874], [11.179, 6.209, 1.902], [1.59, 0.76, 8.452], [3.319, 0.005, 0.181], [10.041, 12.193, 9.821], [5.749, 0.055, 0.205], [1.27, 8.12, 3.655], [0.079, 10.446, 10.735], [8.426, 3.136, 8.259], [1.437, 5.925, 6.708], [1.203, 8.378, 10.481], [5.499, 2.299, 4.779], [3.403, 4.33, 11.52], [9.317, 3.305, 11.828], [9.037, 2.551, 6.065], [0.578, 3.698, 6.905], [7.985, 11.072, 9.41], [10.791, 1.232, 0.788], [1.128, 6.867, 1.707], [7.756, 7.649, 6.491], [5.665, 6.903, 4.398], [7.439, 3.487, 4.553], [11.361, 11.294, 4.321], [9.333, 7.68, 1.439], [6.422, 4.384, 1.794], [4.128, 8.728, 9.464], [11.206, 4.695, 0.165], [6.092, 9.702, 7.495], [9.152, 10.046, 1.208], [2.416, 2.034, 6.586], [10.488, 11.963, 6.457]]}}, "structure_relaxed_by_dft": {"cubic_cell_side_angstrom": 12.306, "positions_angstrom": {"C": [[6.203, 0.524, 4.853], [4.94, 4.966, 6.777], [6.138, 1.141, 1.798], [5.918, 10.358, 2.846], [7.193, 8.035, 4.705], [8.262, 10.722, 4.807]], "N": [[6.507, 8.04, 7.681], [3.453, 7.589, 8.265], [5.621, 10.209, 5.897], [7.562, 10.649, 7.75], [4.3, 7.403, 5.404], [5.432, 8.054, 10.438], [7.968, 5.98, 6.663], [9.25, 8.628, 6.707], [9.229, 0.83, 5.925], [2.843, 12.034, 9.207], [4.826, 10.075, 8.621], [3.714, 12.271, 3.451], [7.687, 3.547, 2.758], [8.738, 0.908, 3.23], [2.787, 9.313, 10.451], [9.151, 2.029, 0.728]], "Si": [[6.576, 7.228, 9.312], [11.981, 11.616, 8.409], [8.71, 7.961, 10.046], [4.284, 9.331, 2.678], [3.095, 0.13, 5.144], [4.865, 2.592, 2.276], [6.672, 10.263, 1.033], [5.127, 11.911, 6.138], [3.329, 8.665, 4.697], [2.399, 11.06, 10.656], [8.063, 6.905, 12.015], [10.57, 11.4, 11.991], [10.942, 8.144, 7.016], [10.518, 5.896, 4.176], [6.051, 8.135, 12.151], [12.197, 7.062, 5.305], [4.531, 11.802, 8.658], [3.071, 5.844, 1.05], [1.942, 10.399, 5.517], [9.556, 10.01, 3.633], [5.683, 4.741, 10.133], [6.54, 5.21, 5.833], [2.937, 2.398, 0.685], [6.198, 0.467, 10.112], [10.121, 2.312, 9.714], [8.86, 10.337, 6.572], [2.865, 11.23, 2.28], [1.135, 4.123, 10.683], [12.136, 6.143, 10.722], [7.94, 1.93, 2.044], [4.986, 7.012, 1.903], [6.684, 9.829, 4.512], [10.507, 6.777, 8.964], [0.958, 10.348, 3.347], [0.429, 2.903, 0.419], [8.062, 0.239, 4.747], [7.309, 4.652, 11.891], [6.14, 2.69, 8.885], [1.666, 7.714, 8.267], [8.852, 7.679, 3.768], [5.495, 12.21, 3.2], [4.607, 3.161, 6.861], [9.283, 5.205, 7.545], [0.475, 9.653, 7.282], [3.815, 6.445, 6.817], [0.217, 2.725, 9.054], [10.355, 0.422, 2.898], [10.729, 4.165, 5.855], [11.164, 6.199, 1.906], [1.573, 0.745, 8.445], [3.326, 12.295, 0.205], [10.017, 12.213, 9.801], [5.743, 0.065, 0.215], [1.301, 8.051, 3.694], [0.081, 10.499, 10.727], [8.419, 3.13, 8.239], [1.43, 5.931, 6.725], [1.169, 8.396, 10.459], [5.488, 2.308, 4.771], [3.431, 4.315, 11.493], [9.297, 3.313, 11.807], [9.043, 2.559, 6.045], [0.565, 3.7, 6.879], [7.953, 11.15, 9.368], [10.789, 1.239, 0.768], [1.159, 6.738, 1.803], [7.778, 7.661, 6.502], [5.695, 6.898, 4.422], [7.437, 3.479, 4.545], [11.407, 11.296, 4.336], [9.328, 7.705, 1.447], [6.408, 4.39, 1.783], [4.119, 8.723, 9.478], [11.14, 4.724, 0.156], [6.071, 9.701, 7.496], [9.122, 10.075, 1.2], [2.389, 2.029, 6.56], [10.497, 11.985, 6.463]]}}, "run_times": ["melt and quenches on learned NEPs in LAMMPS, and an anneal on PET-MAD-S 1.6, 6 runs (100 atoms): 2,193 to 2,656 s each on 4 vCPUs (Intel Xeon).", "r²SCAN+rVV10 relaxation in VASP, 6 runs (100 atoms): 493 to 890 s each on 16 vCPUs (AMD EPYC, Intel Xeon).", "r²SCAN response to a field in VASP, with no result, 3 runs: 57 to 80 s each on 16 vCPUs (AMD EPYC, Intel Xeon).", "r²SCAN+rVV10 elastic constants in VASP, 6 runs (100 atoms): 1,100 to 1,846 s each on 16 vCPUs (AMD EPYC, Intel Xeon).", "HSE06 levels in VASP, 4 runs (100 atoms): 99 to 1,147 s each on 16 vCPUs (AMD EPYC, Intel Xeon).", "r²SCAN optical spectrum in VASP, 4 runs (100 atoms): 445 to 1,044 s each on 16 vCPUs (AMD EPYC, Intel Xeon).", "r²SCAN response to a field in VASP (100 atoms): 2,138 s on 16 vCPUs (AMD EPYC).", "r²SCAN+rVV10 force constants in VASP (100 atoms): 782 s on 16 vCPUs (AMD EPYC)."]}